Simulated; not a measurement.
{"formula": "CaTi(PO4)2", "space_group": "C2/m", "property": "Seebeck coefficient against doping and temperature", "of": {"carriers": "holes"}, "method": {"name": "Boltzmann equation at a constant relaxation time, on r²SCAN's bands with spin–orbit coupling", "program": "The DFT code and BoltzTraP2 26.3.1", "known_error": "In our only tests with gaps over 1 eV in r²SCAN, on three oxides and TiCoSb, whose gaps reach 2.2 eV, it fell short of all 14 measured coefficients, typically by a third."}, "notes": ["BoltzTraP2 interpolated the bands from 290 k-points that symmetry leaves distinct, and misses further points near the edges by about 1 meV.", "Each mass is that of one parabolic band with as many holes and the same conductivity or Seebeck coefficient.", "While one sign of carrier conducts, the coefficient depends on how the relaxation time changes with energy, and not on its length. The second set of values has scattering in proportion to the density of states, which in doped crystals missed measurements by more, nearly always falling short, and sometimes had the wrong sign.", "Doping only moves the Fermi level in the static crystal's bands, which is crude at 10²¹ per cm³. Phonon drag and polarons are left out, and whether the crystal can be so doped or so heated isn't calculated.", "The remaining notes are on the crystal's structure and ground state.", "The gap in r²SCAN is typically 20 to 30% too narrow, by our tests."], "caution": "Some of these results are doubtful; see the notes after them.", "structure": {"cell": {"a": 7.987, "b": 5.233, "c": 6.999, "beta": 91.61}, "sites": [["Ca", "2a", 0, 0, 0], ["Ti", "2c", 0, 0, 0.5], ["P", "4i", 0.3604, 0, 0.7278], ["O", "4i", 0.2309, 0, 0.5612], ["O", "4i", 0.2866, 0, 0.9223], ["O", "8j", 0.0287, 0.2578, 0.2961]], "relaxed_in": "r²SCAN", "starting_structure": "a calculated one, made by putting other elements into a structure from the Materials Project or the Crystallography Open Database and relaxing it with the learned potential PET-OMat"}, "values": {"net_doping_per_cm3": [1e+18, 1e+19, 1e+20, 1e+21], "seebeck_coefficient_microvolt_per_K": {"300 K": [730, 531, 333, 138], "600 K": [784, 585, 387, 188], "900 K": [811, 613, 414, 215]}, "seebeck_coefficient_with_scattering_by_density_of_states_microvolt_per_K": {"300 K": [706, 508, 312, 129], "600 K": [781, 583, 385, 191], "900 K": [812, 614, 416, 217]}, "seebeck_coefficient_by_axis_microvolt_per_K": {"best conducting": {"300 K": [735, 536, 339, 146], "600 K": [792, 593, 395, 196], "900 K": [815, 617, 418, 218]}, "second": {"300 K": [722, 523, 325, 126], "600 K": [767, 569, 370, 170], "900 K": [798, 599, 401, 202]}, "third": {"300 K": [694, 495, 299, 114], "600 K": [778, 582, 385, 200], "900 K": [924, 728, 532, 356]}}, "conductivity_over_relaxation_time_1e18_per_ohm_m_s": {"300 K": [0.0085, 0.085, 0.85, 8.3], "600 K": [0.0078, 0.078, 0.78, 7.5], "900 K": [0.0071, 0.071, 0.71, 6.9]}, "conductivity_over_relaxation_time_by_axis_1e18_per_ohm_m_s": {"best conducting": {"300 K": [0.016, 0.16, 1.6, 16], "600 K": [0.016, 0.16, 1.6, 16], "900 K": [0.015, 0.15, 1.5, 14]}, "second": {"300 K": [0.0091, 0.091, 0.91, 8.5], "600 K": [0.0075, 0.075, 0.74, 6.9], "900 K": [0.0063, 0.063, 0.63, 5.9]}, "third": {"300 K": [0.00026, 0.0026, 0.025, 0.2], "600 K": [0.00019, 0.0019, 0.019, 0.17], "900 K": [0.00022, 0.0022, 0.022, 0.22]}}, "fermi_level_below_the_valence_band_top_eV": {"300 K": [-0.16, -0.1, -0.04, 0.04], "600 K": [-0.36, -0.25, -0.12, 0.01], "900 K": [-0.58, -0.41, -0.23, -0.03]}, "conductivity_mass_in_electron_masses": {"300 K": [3.3, 3.3, 3.3, 3.4], "600 K": [3.6, 3.6, 3.6, 3.7], "900 K": [4.0, 4.0, 4.0, 4.1]}, "seebeck_mass_in_electron_masses": {"300 K": [6.2, 6.2, 6.2, 5.5], "600 K": [4.7, 4.7, 4.7, 4.3], "900 K": [3.9, 3.9, 3.9, 3.6]}, "highest_power_factor_over_relaxation_time_1e10_W_per_m_K2_s": {"300 K": 17, "600 K": 27, "900 K": 32}, "doping_at_that_power_factor_per_cm3": {"300 K": 7e+20, "600 K": 1e+21, "900 K": 1e+21}, "seebeck_coefficient_at_that_power_factor_microvolt_per_K": {"300 K": 170, "600 K": 188, "900 K": 215}, "gap_of_these_bands_eV": 2.77}, "ground_state": {"method": "r²SCAN", "program": "dft", "energy_above_hull_meV_per_atom": 9, "magnetic_order": "none"}, "notes_on_the_results": {"notes": ["The bands have a gap of 2.77 eV, against a gap of 2.77 eV without spin–orbit coupling.", "Within 0.3 eV of their top, the valence bands have maxima at the zone-boundary point k = (1, 0, 0) (one valley). Here k is in the reciprocal axes of the conventional cell. Valleys with a barrier of under 15 meV between them count as one.", "The values without an axis are for grains of all orientations side by side. In so low a symmetry the axes are the conductivity's principal ones, which are found anew at each doping and temperature. It can conduct under 5% as well along the third as it does at best, so the coefficient there is of little use.", "The highest power factor is sought among the dopings of 10¹⁷ to 10²¹ per cm³ that give the coefficient the carriers' own sign, and leave the Fermi level within 0.5 eV of the gap. At 600 and 900 K it is still rising at one of those limits."]}, "run_times": {"this_property": ["r²SCAN+SOC single point with band energies, 2 runs (12 atoms, 60 k-points): 12 s (bands at 82 k-points) and 31 s (bands at 240 k-points) on 16 vCPUs (Intel Xeon).", "BoltzTraP2, band interpolation and Boltzmann transport (12 atoms, 9 bands, 290 irreducible k-points): 6 s on 4 vCPUs (Intel Xeon).", "BoltzTraP2, band interpolation and search for valleys (12 atoms, 9 bands, 290 irreducible k-points): 2 s on 4 vCPUs (Intel Xeon).", "Together these used 12 vCPU-minutes."]}}